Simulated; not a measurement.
{"formula": "ThOSe", "space_group": "P4/nmm", "property": "band gap", "method": {"name": "HSE06, without phonons or spin–orbit coupling, but for the values that name the coupling", "program": "dft", "known_error": "In our tests on 150 semiconductors to which it gave 1 to 4 eV, HSE06 missed the measured gap by 0.3 eV on average, and was up to about 1 eV too narrow in ionic ones."}, "notes": ["The change that spin–orbit coupling makes to the gap is from HSE06 made self-consistent with it.", "In our tests on 16 gaps under 4 eV, HSE06 with the coupling was 0.2 eV narrower than measured on average, and it can be 1 eV narrower in an ionic crystal."], "values": {"band_gap_eV": 1.61, "gap_type": "direct", "valence_top_at": "Γ", "conduction_bottom_at": "Γ", "least_direct_gap_eV": 1.61, "band_gap_with_spin_orbit_eV": 1.36, "least_direct_gap_with_spin_orbit_eV": 1.36}, "measured": ["Measured: band gap 1.65 eV (single crystal, single-crystal optical absorption)."], "structure": {"origin_choice": 2, "cell": {"a": 4.038, "c": 7.071}, "sites": [["Th", "2c", 0.25, 0.25, 0.1876], ["O", "2a", 0.75, 0.25, 0], ["Se", "2c", 0.25, 0.25, 0.6384]], "relaxed_in": "r²SCAN", "starting_structure": "a measured one from the Crystallography Open Database"}, "ground_state": {"method": "r²SCAN", "program": "dft", "energy_above_hull_meV_per_atom": 0, "band_gap_eV": 1.23, "band_gap_with_spin_orbit_eV": 1.03, "magnetic_order": "none"}, "run_times": {"this_property": ["HSE06 single point, 2 runs (6 atoms): 7 s (32 k-points) and 13 s (128 k-points) on 16 vCPUs (AMD EPYC).", "HSE06+SOC single point (6 atoms, 32 k-points): 24 s on 16 vCPUs (AMD EPYC).", "Together these used 12 vCPU-minutes."]}}